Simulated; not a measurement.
{"formula": "GaS", "space_group": "P6_3/mmc", "property": "relaxed structure and ground state", "method": {"name": "PBE+D3", "program": "dft", "in_general": "The crystal is relaxed with density functional theory in a plane-wave PAW code, using PBE+D3, with spin. That is PBE, a GGA functional, with the D3(BJ) correction for dispersion forces. DFT starts from a learned potential's guess (PET-MAD or PET-OMat) where that lies near the starting structure, and from the starting structure too where the guess goes far. A few collinear magnetic orders are tried wherever a moment survives, and the relaxation keeps the starting symmetry unless such an order lowers it. All this is at 0 K, for perfectly ordered crystals, without zero-point energy, spin–orbit coupling or a Hubbard U."}, "structure": {"cell": {"a": 3.59, "c": 15.446}, "sites": [["Ga", "4f", "1/3", "2/3", 0.1708], ["S", "4f", "1/3", "2/3", 0.6003]], "relaxed_in": "PBE+D3", "starting_structure": "a measured one from the Crystallography Open Database", "before_relaxation": {"space_group": "P6_3/mmc", "cell": {"a": 3.585, "c": 15.5}, "sites": [["Ga", "4f", "1/3", "2/3", 0.17], ["S", "4f", "1/3", "2/3", 0.6]]}}, "values": {"volume_Å3_per_atom": 21.55, "density_g_per_cm3": 3.92, "formation_energy_eV_per_atom": -0.673, "band_gap_eV": 1.55, "least_direct_gap_eV": 1.65, "magnetic_order": "none"}, "measured": ["Measured at an unlisted temperature: a = 3.585 Å and c = 15.500 Å (Wyckoff, Crystal Structures, volume 1, 1963; COD 9008966). The relaxed volume is 0.1% smaller. In the measured cell, the relaxed fractional coordinates put every atom within 0.02 Å of its measured place."], "notes_on_the_results": {"notes": ["Relaxed GaS: space group P6_3/mmc, 8 atoms in the primitive cell, 21.55 Å³ per atom, 3.92 g/cm³", "Neighbours: Ga has 3 S at 2.34 Å and 1 Ga at 2.45 Å [GaS₃, with angles of 100°]. S has 3 Ga at 2.34 Å.", "The strongest bonds, judged by their lengths, form layers, and the shortest contact between those is S–S at 3.73 Å.", "Formation energy: −0.673 eV per atom, from α-Ga (space group Cmce) and orthorhombic S₈ (space group Fddd).", "Magnetism: no moments survive from a start with parallel spins.", "Band gap (PBE+D3): 1.55 eV, indirect, from Γ to M. The least direct gap is 1.65 eV, at Γ."]}, "run_times": {"this_calculation": ["PBE+D3 single point (8 atoms, 98 k-points, spin-polarised): 8 s on 4 vCPUs (AMD EPYC).", "PBE+D3 relaxation, 2 runs (8 atoms): 9 s (363 k-points, 3 steps) and 20 s (98 k-points, 10 steps) on 4 vCPUs (Intel Xeon).", "PBE+D3 single point with band energies, 2 runs (8 atoms, 98 k-points): 2 s (bands at 8 k-points) and 6 s (bands at 53 k-points) on 4 vCPUs (Intel Xeon).", "s-dftd3, D3 dispersion energies at several volumes (8 atoms): 1 s on 4 vCPUs (AMD EPYC).", "Together these used 3.1 vCPU-minutes."]}}